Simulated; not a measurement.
{"formula": "PbSO4", "space_group": "Pnma", "property": "electronic permittivity and Born charges", "method": {"name": "HSE06 perturbation theory, with the ions held, on the structure from r²SCAN", "program": "dft", "known_error": "In our tests of HSE06 on 19 crystals without moments, the electronic permittivity was typically 2% from the measured one, and at worst 35% too low."}, "notes": ["The indices and the reflectance, at normal incidence, hold well below the gap and above the vibrations, and the polarisability is by Clausius and Mossotti's relation. A single permittivity is a mean over directions, and the single index and the reflectance follow from the mean electronic permittivity. The principal indices are listed lowest first, and the birefringence is their spread.", "Tensors have x along a and y in the plane of a and b, and a Born tensor is that of the atom at its site's listed position, with a row for each direction of the field. An element's sites are numbered in the structure's order.", "The structure's stability wasn't tested in HSE06.", "The values leave out spin–orbit coupling.", "The remaining notes are on the crystal's structure and ground state.", "The gap in r²SCAN is typically 20 to 30% too narrow, by our tests.", "With spin–orbit coupling a gap in r²SCAN is usually too narrow, so it needn't be nearer the real one than the gap without."], "caution": "Some of these results are doubtful; see the notes after them.", "structure": {"cell": {"a": 14.189, "b": 5.238, "c": 4.716}, "sites": [["Pb", "4c", 0.1005, 0.25, 0.2044], ["S", "4c", 0.3651, 0.25, 0.1637], ["O", "4c", 0.27, 0.25, 0.2838], ["O", "4c", 0.3646, 0.25, 0.8505], ["O", "8d", 0.0817, 0.5188, 0.76]], "relaxed_in": "r²SCAN", "starting_structure": "a calculated one from the Materials Project"}, "values": {"electronic_permittivity": 3.2, "refractive_index": 1.79, "principal_refractive_indices": [1.769, 1.795, 1.798], "birefringence": 0.029, "reflectance_below_the_gap": 0.08, "electronic_polarisability_Å3_per_formula_unit": 8.84, "electronic_permittivity_tensor": [[3.22, 0, 0], [0, 3.23, 0], [0, 0, 3.13]], "born_charges_e": [{"site": "Pb", "mean": 3.41, "tensor": [[3.41, 0, 0.13], [0, 3.59, 0], [0.18, 0, 3.23]]}, {"site": "S", "mean": 3.88, "tensor": [[4.25, 0, -0.42], [0, 3.81, 0], [0.36, 0, 3.59]]}, {"site": "O1", "mean": -1.71, "tensor": [[-3.34, 0, 0.49], [0, -0.82, 0], [0.31, 0, -0.98]]}, {"site": "O2", "mean": -1.75, "tensor": [[-0.93, 0, 0.19], [0, -1.98, 0], [-0.02, 0, -2.33]]}, {"site": "O3", "mean": -1.91, "tensor": [[-1.69, -0.42, 0.21], [-0.38, -2.3, 0.65], [0.26, 0.58, -1.75]]}]}, "measured": ["Measured: refractive index 1.8823 (anglesite, at 589 nm, anisotropic crystal).", "Measured: refractive index 1.88 (anglesite, at 589 nm, single value).", "Measured: refractive index 1.85 (orthorhombic, at 589 nm).", "Measured: size of the birefringence 0.017 (anglesite, single crystal, at 589 nm).", "Measured: size of the birefringence 0.017 (anglesite, single crystal, at 589 nm, natural gem crystal)."], "ground_state": {"method": "r²SCAN", "program": "dft", "energy_above_hull_meV_per_atom": 33, "magnetic_order": "none"}, "notes_on_the_results": {"notes": ["Those differ slightly, which adds to the error of any difference between the runs, and can by itself fail a check.", "The field's k-mesh was a little too coarse. So HSE06's response is corrected by two thirds of the change that r²SCAN shows from that mesh to a converged one, since HSE06's electronic permittivity changed by about that share in our tests. Uncorrected, the mean electronic permittivity is 3.18.", "Light that passes straight through the layers has indices of 1.769 and 1.798, which differ by 0.029.", "The remaining notes are on the crystal's structure and ground state.", "The crystal's relaxation moved far from the starting structure.", "The crystal lies 33 meV per atom above another structure of this formula, a measured one (COD 9015524) in space group Pnma too but with its atoms arranged differently."]}, "run_times": {"this_property": ["HSE06 single point (24 atoms, 9 k-points): 7 s on 16 vCPUs (AMD EPYC).", "HSE06 DFPT permittivity and Born charges with their ground state (24 atoms, 9 k-points): 4.6 min on 16 vCPUs (AMD EPYC).", "r²SCAN DFPT permittivity and Born charges with their ground state (24 atoms, 9 k-points): 36 s on 16 vCPUs (AMD EPYC).", "r²SCAN DFPT permittivity and Born charges with their ground state (24 atoms, 32 k-points, further k-points of its own for the field's response): 14 s on 16 vCPUs (AMD EPYC).", "Together these used 89 vCPU-minutes."]}}